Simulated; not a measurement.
{"formula": "K2Cr2NpS6", "space_group": "C2/m", "property": "effective masses", "method": {"name": "r²SCAN without spin–orbit coupling or phonons, as the bare bands' conductivity masses, averaged over each edge's carriers at 300 K", "program": "The DFT code and BoltzTraP2 26.3.1"}, "notes": ["A carrier's mass is the harmonic mean over directions.", "The distance to the next band is the least at one k-point, among the states within 0.1 eV of the edge.", "A density-of-states mass is that of one band with both spins which would hold as many carriers.", "The moments are held in their order, which a real crystal may have lost at 300 K. Another order, even of nearly the same energy, can halve or double a heavy mass.", "Values are capped at 50 mₑ. A heavier mass is only rough, and the interpolation's noise can make it far too light.", "In reality an actinide's 5f bands are much changed by spin–orbit coupling and by correlation, which are left out, so the figures for any edge that is made of them are only a rough guide.", "Coordinates of k are in the reciprocal axes of the conventional cell.", "The remaining notes are on the crystal's structure and ground state.", "A partly filled 5f shell has several states in r²SCAN, and a calculation can end in one that is up to 0.1 eV per atom above the lowest, with another gap and another ranking of the magnetic orders.", "The ground state's moments on neptunium are the spins alone, without the orbital moments that spin–orbit coupling brings. The real moments on neptunium, and their order, may be quite different, or they may vanish.", "r²SCAN puts the filled 5f levels of neptunium too high and the empty ones too low, so the real gap may be much wider than r²SCAN's.", "r²SCAN can choose the wrong magnetic order, or give one to a crystal that really has none."], "caution": "Some of these results are doubtful; see the notes after them.", "values": {"electron_mass_mₑ": 1.4, "electron_masses_by_direction_mₑ": {"along b": 0.97, "along a": 0.97, "normal to the ab plane": 6.5}, "electron_density_of_states_mass_mₑ": 1.6, "effective_density_of_conduction_states_at_300_K_per_cm3": 4.9e+19, "conduction_bottom_at": "near k = (0.67, 0, −0.2)", "distance_to_the_next_conduction_band_of_its_spin_eV": 0.42, "distance_to_the_conduction_bottom_of_the_other_spin_eV": 0.91, "hole_mass_mₑ": 8.4, "hole_masses_by_direction_mₑ": {"along b": 4.5, "along a": 8.3, "normal to the ab plane": "over 50"}, "hole_density_of_states_mass_mₑ": 7.8, "effective_density_of_valence_states_at_300_K_per_cm3": 5.5e+20, "valence_top_at": "zone-boundary point k = (0, 1, 0.5)", "distance_to_the_next_valence_band_of_its_spin_eV": 0.05, "distance_to_the_valence_top_of_the_other_spin_eV": 0.62}, "structure": {"cell": {"a": 6.317, "b": 11.107, "c": 7.748, "beta": 105.16}, "sites": [["K", "4g", 0, 0.1619, 0], ["Cr", "4h", 0, 0.3333, 0.5], ["Np", "2c", 0, 0, 0.5], ["S", "4i", 0.3037, 0, 0.3147], ["S", "8j", 0.2375, 0.1809, 0.6828]], "relaxed_in": "r²SCAN", "starting_structure": "a calculated one from the Alexandria database"}, "ground_state": {"method": "r²SCAN", "program": "dft", "energy_above_hull_meV_per_atom": 2, "magnetic_order": "ferromagnetic", "kind_of_order_is_decided_in_this_method": false}, "notes_on_the_results": {"notes": ["Holes, whose edge lies at the zone-boundary point k = (0, 1, 0.5): 4.47 mₑ along b, 8.33 along a and 79 normal to the ab plane, with a harmonic mean of 8.41. Their density-of-states mass, that of one band with both spins which would hold as many carriers as all their valleys do, is 7.80 mₑ. At the edge's own wavevector, the next band of its spin lies 0.12 eV lower. Among the states within 0.1 eV of the edge, that vertical distance falls to about 0.05 eV. The other spin's edge lies about 0.62 eV lower.", "HSE06 puts the valence top at Γ, so the holes' masses may differ from these.", "The gap of these bands, 1.09 eV, is well under HSE06's, 2.38, so their edges may be other states than the real ones, or have other shapes.", "The remaining notes are on the crystal's structure and ground state.", "The magnetic order is undecided, since the runs disagree on how the lowest states rank.", "The magnetic order is in doubt, since the runs that ranked the orders may have filled the orbitals differently."], "on_the_method": {"known_error": "We have no test on magnets or on bands as narrow as its holes', whose masses depend strongly on the functional, and whose real carriers often hop as small polarons."}}, "run_times": {"this_property": ["r²SCAN single point with band energies, 6 runs (11 atoms, 180 k-points, spin-polarised): from 30 s (bands at 72 k-points) to 80 s (bands at 320 k-points) on 16 vCPUs, summing to 5.3 min.", "BoltzTraP2, band interpolation and Boltzmann transport (11 atoms, 6 bands, 567 irreducible k-points): 12 s on 4 vCPUs (AMD EPYC).", "Together these used 86 vCPU-minutes."]}}